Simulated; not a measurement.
{"formula": "SrScS2F", "space_group": "P4/mmm", "property": "Bader charges", "method": {"name": "r²SCAN, with Bader's analysis of the density", "program": "our DFT code", "known_error": "In our tests on over 100 crystals, our DFT code's and VASP's mean charges of an element differed by 0.01 e in the median, and by about 0.3 e at most, in perchlorates, where our DFT code's match a calculation with all the electrons."}, "notes": ["A Bader charge is not an oxidation state: in a salt it's usually smaller, and in an alloy it also counts how the atoms share the space.", "Our own script averages the atoms' charges, and gives any maximum of the density on a bond between two like atoms of a non-metal or metalloid to those atoms.", "The remaining notes are on the crystal's structure and ground state.", "The gap in r²SCAN is typically 20 to 30% too narrow, by our tests."], "values": {"mean_charges_e": {"Sr": 1.6, "Sc": 2.0, "S": -1.39, "F": -0.82}, "mean_basin_volumes_Å3": {"Sr": 19.8, "Sc": 9.1, "S": 30.2, "F": 14.1}}, "structure": {"cell": {"a": 5.049, "c": 4.056}, "sites": [["Sr", "1a", 0, 0, 0], ["Sc", "1d", 0.5, 0.5, 0.5], ["S", "2e", 0, 0.5, 0.5], ["F", "1c", 0.5, 0.5, 0]], "relaxed_in": "r²SCAN", "starting_structure": "a calculated one from the Alexandria database"}, "ground_state": {"method": "r²SCAN", "program": "our DFT code", "energy_above_hull_meV_per_atom": 60, "magnetic_order": "none"}, "run_times": {"this_property": ["Our DFT code, r²SCAN single point with Bader charges (5 atoms, 360 k-points): 4 s on 4 vCPUs (AMD EPYC)."]}}